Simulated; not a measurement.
{"formula": "Rb4CdV5O15Cl", "space_group": "P4", "property": "surface energy and band edges", "of": {"face": "(0 0 1)", "terminations": ["half a plane of Rb, with Cl at 0.57 Å beneath it as cut", "half a plane of Rb, with 10 O at 2.06 Å beneath it as cut"]}, "method": {"name": "r²SCAN on a slab", "program": "dft"}, "notes": ["The cut leaves half of one plane on each side, and a face that ends in a whole plane can have very different values.", "The cut breaks 21.5 Rb–O (2.89 to 3.76 Å), 2.4 Rb–Cl (3.37 Å) and 1.2 Cd–Cl (2.99 Å) bonds per nm², for the two new faces together.", "The slab's two sides differ, so its energy and stress are their means, and any pair of numbers is in the order of the terminations.", "The slab is bare and stoichiometric. A learned potential (PET-OMat) chose its cut.", "The remaining notes are on the crystal's structure and ground state.", "In our tests on thirteen oxides of pentavalent V, the gap in r²SCAN was from 13% narrower than the measured one to 30% wider, and more often wider."], "caution": "Some of these results are doubtful; see the notes after them.", "structure": {"cell": {"a": 9.14, "c": 5.579}, "sites": [["Rb", "4d", 0.164, 0.325, 0], ["Cd", "1a", 0, 0, 0.5659], ["V", "1b", 0.5, 0.5, 0.5464], ["V", "4d", 0.1426, 0.6175, 0.5212], ["O", "1b", 0.5, 0.5, 0.2626], ["O", "2c", 0, 0.5, 0.6338], ["O", "4d", 0.1135, 0.7865, 0.624], ["O", "4d", 0.1415, 0.6155, 0.2285], ["O", "4d", 0.3097, 0.5529, 0.6354], ["Cl", "1a", 0, 0, 0.1016]], "relaxed_in": "r²SCAN", "starting_structure": "a measured one from the Crystallography Open Database", "slab": {"atoms": 78, "thickness_A": 16.7, "surface_cell": {"a": 9.14, "b": 9.14, "gamma": 90.0}}}, "values": {"mean_surface_energy_J_per_m2": null, "ionisation_energy_eV": null, "electron_affinity_eV": null}, "ground_state": {"method": "r²SCAN", "program": "dft", "energy_above_hull_meV_per_atom": 0, "magnetic_order": "none"}, "notes_on_the_results": {"notes": ["Those differ slightly, which adds to the error of any difference between the runs, and can by itself fail a check.", "As cut, the slab has an electric field inside, from a polar cut or from charge that passes between its sides, and it wasn't relaxed. Another termination of this face needn't have one. Such a field tilts a slab's levels, and makes its energy depend on its thickness. So its figures are unreliable, and none is given as a value."], "on_the_method": {"known_error": "None applies, since it gives no value."}}, "run_times": {"this_property": ["The learned potential PET-OMat, first guess at the structure, which DFT may not use (26 atoms): 13 s on 4 vCPUs (AMD EPYC).", "The learned potential PET-OMat, screening and relaxations of candidate slabs, 6 runs (at most 128 atoms): from 2.4 min (1 face) to 13 min (12 faces) on 16 vCPUs, summing to 33 min.", "r²SCAN single point, 2 runs (78 atoms, cell with vacuum): 10 min (9 k-points) and 37 min (36 k-points) on 16 vCPUs (Intel Xeon).", "r²SCAN single point, 6 runs (26 atoms): from 37 s (45 k-points) to 82 s (42 k-points) on 4 vCPUs (Intel Xeon), summing to 5.9 min.", "r²SCAN single point, 22 runs: from 47 s (78 atoms, 12 k-points, cell with vacuum) to 40 min (156 atoms, 24 k-points, cell with vacuum) on 16 vCPUs, summing to 3.4 h.", "r²SCAN single point with band energies, 2 runs (26 atoms, bands at 1 k-point): 22 s (16 k-points) and 36 s (36 k-points) on 4 vCPUs (Intel Xeon).", "HSE06 single point with band energies (26 atoms, 36 k-points, bands at 4 k-points): 89 s on 16 vCPUs (Intel Xeon).", "Together these used 76 vCPU-hours.", "These runs were for 9 cuts of its faces together."]}}